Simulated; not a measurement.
{"formula": "Rb2Li14Pb3O14", "space_group": "Immm", "property": "large polarons", "method": {"name": "r²SCAN, by Fröhlich's model and Feynman's solution of it, from the band masses, the Born charges and the vibrations at Γ", "program": "dft", "known_error": "In our tests on six simple semiconductors and halides, the electrons' coupling lay within 20% of the value that follows from measurements in five (listed by Devreese, arXiv:cond-mat/0004497) and was half of it in CuCl (whose measured phonon we took from memory), and holes, edges of d or f bands and compounds of Pb, Bi or Po weren't tested."}, "notes": ["Spin–orbit coupling is left out. Where an edge is made of the levels of Pb, other than s levels, it can change that carrier's mass severalfold, and the other values change with the mass.", "Masses are in electron masses, at the polar phonons' energy from each band edge, and α is the Fröhlich coupling. The model leaves out short-range forces, which can trap a carrier whatever its α.", "Here k is in the reciprocal vectors of the cell that is given.", "The remaining notes are on the crystal's structure and ground state.", "The gap in r²SCAN is typically 20 to 30% too narrow, by our tests."], "structure": {"cell": {"a": 7.27, "b": 7.958, "c": 12.837}, "sites": [["Rb", "4e", 0.2671, 0, 0], ["Li", "4g", 0, 0.3421, 0], ["Li", "8l", 0, 0.3547, 0.2688], ["Li", "16o", 0.2273, 0.344, 0.1345], ["Pb", "2c", 0.5, 0.5, 0], ["Pb", "4i", 0, 0, 0.228], ["O", "4f", 0.2048, 0.5, 0], ["O", "8l", 0, 0.187, 0.3728], ["O", "8l", 0, 0.2184, 0.1289], ["O", "8m", 0.2915, 0, 0.2497]], "relaxed_in": "r²SCAN", "starting_structure": "a calculated one from the Materials Project"}, "values": {"electron_frohlich_coupling": 2.51, "electron_polaron_binding_meV": 142, "electron_polaron_mass_m_e": 0.96, "hole_frohlich_coupling": null, "hole_polaron_binding_meV": null, "hole_polaron_mass_m_e": null, "mean_longitudinal_polar_phonon_meV": 55}, "ground_state": {"method": "r²SCAN", "program": "dft", "energy_above_hull_meV_per_atom": 0, "magnetic_order": "none"}, "notes_on_the_results": {"notes": ["ε∞ is 3.47 and ε₀ is 11.0, and 1/ε∞ − 1/ε₀, as a mean over directions, is 0.196. The longitudinal polar modes that screen most lie between 23 and 86 meV. One mean stands for them only roughly.", "Electrons, at Γ: the conductivity mass is 0.58, and α uses ⟨√m⟩² = 0.58. Summed over the polar modes, α is 2.51, and with a mean phonon of 55 meV the length √(ħ/2mω) is 10.9 Å. The polaron is bound by 142 meV, and its mass is 0.96.", "Holes, at the zone-boundary point k = (0.5, 0.5, 0.5): the conductivity mass is 3.0, and α uses ⟨√m⟩² = 3.2. Summed over the polar modes, α is 5.90, and with a mean phonon of 55 meV the length √(ħ/2mω) is 4.7 Å. The polaron is bound by 360 meV, and its mass is 23. The polaron's binding and mass are unsure, since so strongly coupled a carrier may well trap itself and hop, which a large polaron's model doesn't describe. None of these numbers for the holes counts as a value, since in r²SCAN another valley at a point near k = (0.57, 0, 0), or a flat stretch of the band, lies within 0.05 eV of their edge, and the model leaves that out."]}, "run_times": {"this_property": ["r²SCAN DFPT Γ-point phonons, permittivity and Born charges with their ground state (33 atoms, 48 k-points, further k-points of its own for the field's response): 89 s on 16 vCPUs (AMD EPYC).", "r²SCAN single point with band energies, 5 runs (33 atoms, 32 k-points): from 7 s (bands at 22 k-points) to 21 s (bands at 98 k-points) on 16 vCPUs (Intel Xeon), summing to 66 s.", "Together these used 41 vCPU-minutes."]}}